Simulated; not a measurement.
{"formula": "VZnAl2", "space_group": "I-4m2", "property": "relaxed structure and formation energy", "method": {"name": "r²SCAN", "program": "dft", "known_error": "On magnetic metals in our tests, it missed measured formation enthalpies by 0.08 eV per atom and volumes by 2% on average. Its competing phases and elements may have used any of our builds. Put on one zero, their energies agreed within 0.13 meV per atom in nine of ten, but about one magnetic run in fifty ended in another state."}, "notes": ["A learned potential took the relaxation's first steps, and DFT finished it. No distortion of lower symmetry was looked for, except any that an order of spins or orbitals brings, so the crystal may be unstable against one.", "The hull is built from a list of measured and predicted phases of these elements, in the same method. Most of those were relaxed by a learned potential and then loosely by DFT, which in a few left the potential's cell as it was.", "In our tests the cohesive energies of 22 transition metals missed by 0.4 eV per atom on average, and a compound carries its elements' errors in proportion.", "The states at the Fermi level are averaged over about 0.1 eV.", "A label such as Al1 counts that element's sites, in the structure's order.", "The formation energy is relative to bcc V, hcp Zn and fcc Al.", "Our list of phases has no other structure of this formula, so none was compared.", "r²SCAN can give a metal moments that are too large, or that the real one lacks, and can choose the wrong order."], "values": {"formation_energy_eV_per_atom": -0.216, "energy_above_hull_meV_per_atom": 51, "cohesive_energy_eV_per_atom": 3.55, "band_gap_eV": 0.0, "states_at_fermi_level_per_eV_per_atom": 0.33, "unenhanced_sommerfeld_coefficient_mJ_per_K2_per_mol_of_atoms": 0.78, "density_g_per_cm3": 4.94, "volume_Å3_per_atom": 14.32, "magnetic_order": "ferromagnetic", "kind_of_order_is_decided_in_this_method": true, "net_moment_μB_per_formula_unit": 1.01, "dimensions_of_bonding": 3, "is_polar": false, "nearest_neighbours_Å": {"V–Al": 2.62, "Zn–Al": 2.62}, "neighbours": {"V": "8 Al (4 at 2.62 and 4 at 2.79 Å) and 4 Zn at 2.79 Å [cuboctahedron]", "Zn": "8 Al (4 at 2.62 and 4 at 2.79 Å) and 4 V at 2.79 Å [cuboctahedron]", "Al1": "4 V at 2.62 Å, 4 Zn at 2.79 Å and 4 Al at 2.79 Å [cuboctahedron]", "Al2": "4 Zn at 2.62 Å, 4 V at 2.79 Å and 4 Al at 2.79 Å [cuboctahedron]"}, "shortest_distances_of_other_pairs_Å": {"V–V": 3.71, "Zn–Zn": 3.71}, "lowest_mixture_of_other_formulas": [{"formula": "VAl3", "space_group": "I4/mmm", "share_of_atoms": 0.5, "formation_energy_eV_per_atom": -0.336, "structure_is_from": "the Materials Project"}, {"formula": "VZn2Al", "space_group": "P4/mmm", "share_of_atoms": 0.5, "formation_energy_eV_per_atom": -0.198, "structure_is_from": "Alexandria"}], "energy_above_that_mixture_meV_per_atom": 51}, "structure": {"cell": {"a": 3.706, "c": 8.343}, "sites": [["V", "2a", 0, 0, 0], ["Zn", "2c", 0, 0.5, 0.25], ["Al", "2b", 0, 0, 0.5], ["Al", "2d", 0, 0.5, 0.75]], "relaxed_in": "r²SCAN", "before_relaxation": {"source": "a calculated one from the Alexandria database", "space_group": "I-4m2", "cell": {"a": 3.696, "c": 8.503}, "sites": [["V", "2a", 0, 0, 0], ["Zn", "2c", 0, 0.5, 0.25], ["Al", "2b", 0, 0, 0.5], ["Al", "2d", 0, 0.5, 0.75]]}}, "run_times": {"relaxation_and_ground_state": ["The learned potential PET-OMat, first guess at the structure, which DFT may not use (4 atoms): 14 s on 4 vCPUs (AMD EPYC).", "r²SCAN single point, 7 runs: from 4 s (4 atoms, 600 k-points, light settings) to 17 s (8 atoms, 300 k-points, spin-polarised, light settings) on 4 vCPUs (Intel Xeon), summing to 59 s.", "r²SCAN single point, 4 runs (spin-polarised): from 9 s (16 atoms, 256 k-points, light settings) to 1.9 min (16 atoms, 1,152 k-points) on 16 vCPUs, summing to 3.0 min.", "r²SCAN relaxation, 2 runs (4 atoms, 600 k-points, 5 steps): 10 s and 21 s (spin-polarised) on 4 vCPUs (Intel Xeon).", "r²SCAN relaxation, 8 runs: from 11 s (4 atoms, 3,888 k-points, 4 steps) to 43 s (16 atoms, 192 k-points, spin-polarised, 7 steps) on 16 vCPUs (Intel Xeon), summing to 4.2 min.", "r²SCAN single point with band energies (4 atoms, 4,608 k-points, bands at 336 k-points, spin-polarised): 15 s on 16 vCPUs (Intel Xeon).", "Together these used 2.1 vCPU-hours."]}}